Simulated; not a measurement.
{"formula": "Ca3Ge2P4", "space_group": "P2_1/c", "property": "refractive index and optical absorption", "method": {"name": "r²SCAN by independent particles, moved to HSE06's gap, without excitons, local fields, phonons or spin–orbit coupling", "program": "dft", "known_error": "In our tests on 54 crystals with direct gaps over 1.2 eV, it missed the refractive index measured below the gap by 3% on average, while Abbe numbers were about a quarter too high, and absorption near the edge was often only half the measured."}, "notes": ["The onsets share the error of HSE06's gap. In our tests on 150 semiconductors to which it gave 1 to 4 eV, HSE06 missed the measured gap by 0.3 eV on average, and was up to about 1 eV too narrow in ionic ones."], "caution": "Some of these results are doubtful; see the notes after them.", "structure": {"cell": {"a": 7.127, "b": 17.474, "c": 7.056, "beta": 111.73}, "sites": [["Ca", "4e", 0.2157, 0.1831, 0.0117], ["Ca", "4e", 0.2571, 0.0607, 0.5115], ["Ca", "4e", 0.2622, 0.5596, 0.5043], ["Ge", "4e", 0.2092, 0.6259, 0.0303], ["Ge", "4e", 0.3187, 0.742, 0.9158], ["P", "4e", 0.0049, 0.5592, 0.7502], ["P", "4e", 0.0367, 0.6852, 0.224], ["P", "4e", 0.4905, 0.1974, 0.7731], ["P", "4e", 0.4998, 0.5661, 0.2448]], "relaxed_in": "r²SCAN", "starting_structure": "a measured one from the Crystallography Open Database"}, "values": {"refractive_index_at_long_wavelengths": 3.03, "electronic_permittivity": 9.16, "refractive_index_at_589_nm": 3.71, "refractive_index_at_589_nm_by_polarisation": {"at 5° from a": 3.61, "along b": 3.63, "nearly perpendicular to the ab plane": 3.87}, "birefringence_at_long_wavelengths": 0.135, "birefringence_at_589_nm": 0.257, "abbe_number": null, "onset_of_direct_absorption_at_1_per_μm_eV": 2.01, "onset_above_band_gap_eV": 0.64, "onset_of_direct_absorption_at_10_per_μm_eV": 2.34, "direct_absorption_at_589_nm_per_μm": 2.4, "efficiency_of_an_ideal_solar_cell_0.5_μm_thick_by_direct_absorption_percent": 15.3}, "ground_state": {"method": "r²SCAN", "program": "dft", "energy_above_hull_meV_per_atom": 0, "magnetic_order": "none"}, "notes_on_the_results": {"notes": ["Every transition is moved up by 0.37 eV, which makes the least direct gap 1.44 eV, as in HSE06. The band gap in HSE06 is 1.37 eV, and without phonons nothing is absorbed between the two.", "The transition across r²SCAN's least direct gap, at Γ, is forbidden or nearly so: its Kane energy 2|p|²/m is under 0.01 eV. The first transition at that point whose mean Kane energy is 1 eV or more lies 0.96 eV higher.", "Direct absorption that is under 1 per μm, but can still matter in a thick piece, begins at the least direct gap of 1.44 eV.", "Some polarisation reaches 1 per μm at 1.96 eV, and at 2.07 eV all of them do, a spread of 0.11 eV. The first polarisation lies at 17° from c and the last at 43° from a, 86° apart.", "Up to 8 eV, the mean ε₂, smoothed, has a peak of 14 at 4.9 eV.", "Light of 589 nm lies above the direct gap, so the index there is the real part of a complex one, which we haven't tested and which can change fast with the wavelength. The mean index rises by 0.2792 from 656 to 486 nm, for an Abbe number of 9.7, which doesn't count, since the crystal absorbs at or near those wavelengths.", "Sunlight (AM1.5G) offers 33.9 mA/cm² above the band gap of 1.37 eV, of which a film 500 nm thick on a mirror, with no reflection at its front, absorbs 15.8 by direct transitions. With only the radiative loss of a perfect absorber with that gap, a film's efficiency would be 15.3%.", "The remaining notes are on the crystal's structure and ground state.", "At its size, the gap in r²SCAN is typically 20 to 40% too narrow, by our tests, and can be under half the real one."]}, "run_times": {"this_property": ["HSE06 single point with band energies (36 atoms, 12 k-points, bands at 4 k-points): 50 s on 32 vCPUs (AMD EPYC).", "r²SCAN single point with independent-particle optics, 2 runs (36 atoms, 24 k-points): 29 s (1 k-point for the optics, 112 empty bands) and 18 min (211 empty bands) on 16 vCPUs (AMD EPYC).", "Together these used 5.3 vCPU-hours."]}}